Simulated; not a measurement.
{"formula": "RbCdBe2F8", "space_group": "C2/m", "property": "relaxed structure and formation energy", "method": {"name": "r²SCAN", "program": "dft", "known_error": "On oxides and halides in our tests, it missed measured formation enthalpies by 0.07 eV per atom and volumes by 1% on average. Its competing phases and elements may have used any of our builds. Put on one zero, their energies agreed within 0.13 meV per atom in nine of ten, but about one magnetic run in fifty ended in another state."}, "notes": ["The hull is built from a list of measured and predicted phases of these elements, in the same method. Most of those were relaxed by a learned potential and then loosely by DFT, which in a few left the potential's cell as it was.", "A label such as F1 counts that element's sites, in the structure's order.", "The formation energy is relative to bcc Rb, hcp Cd, hcp Be and F₂ molecules.", "Our list of phases has no other structure of this formula, so none was compared.", "Where the moments lie on non-metals, the gap in r²SCAN can be far narrower than a hybrid functional's.", "r²SCAN can choose the wrong magnetic order, or give one to a crystal that really has none."], "caution": "Some of these results are doubtful; see the notes after them.", "values": {"formation_energy_eV_per_atom": -2.873, "energy_above_hull_meV_per_atom": 44, "cohesive_energy_eV_per_atom": 4.24, "band_gap_eV": 1.26, "gap_is_direct": false, "least_direct_gap_eV": 1.29, "density_g_per_cm3": 3.93, "volume_Å3_per_atom": 12.94, "magnetic_order": "ferromagnetic", "kind_of_order_is_decided_in_this_method": false, "net_moment_μB_per_formula_unit": 1.0, "dimensions_of_bonding": 3, "is_polar": false, "nearest_neighbours_Å": {"Be–F": 1.52, "Cd–F": 2.25, "Rb–F": 2.99}, "neighbours": {"Rb": "14 F at 2.99 to 3.17 Å", "Cd": "8 F (4 at 2.25, 2 at 2.28 and 2 at 2.77 Å)", "Be": "4 F (2 at 1.52, 1 at 1.53 and 1 at 1.63 Å) [BeF₄ tetrahedron, angles 96 to 115°]", "F1": "1 Be at 1.53 Å, 1 Cd at 2.28 Å and 1 Rb at 3.01 Å", "F2": "1 Be at 1.63 Å, 1 Cd at 2.77 Å and 2 Rb at 3.07 Å", "F3": "1 Be at 1.52 Å, 1 Cd at 2.25 Å and 2 Rb at 2.99 and 3.17 Å"}, "shortest_distances_of_other_pairs_Å": {"Cd–Be": 3.28, "Be–Be": 3.46, "Rb–Be": 3.64, "Rb–Cd": 3.88}, "lowest_mixture_of_other_formulas": [{"formula": "RbBe2F5", "space_group": "P1", "share_of_atoms": 0.667, "formation_energy_eV_per_atom": -3.434, "structure_is_from": "the Materials Project"}, {"formula": "CdF2", "space_group": "Fm-3m", "share_of_atoms": 0.25, "formation_energy_eV_per_atom": -2.495, "structure_is_from": "the Materials Project"}, {"formula": "F2", "space_group": "C2/c", "share_of_atoms": 0.083, "formation_energy_eV_per_atom": -0.048, "structure_is_from": "the Materials Project"}], "energy_above_that_mixture_meV_per_atom": 44}, "structure": {"cell": {"a": 8.569, "b": 5.815, "c": 7.751, "beta": 126.47}, "sites": [["Rb", "2a", 0, 0, 0], ["Cd", "2c", 0, 0, 0.5], ["Be", "4i", 0.4607, 0, 0.6949], ["F", "4i", 0.2567, 0, 0.4824], ["F", "4i", 0.3885, 0, 0.8476], ["F", "8j", 0.0781, 0.2827, 0.7369]], "relaxed_in": "r²SCAN", "before_relaxation": {"source": "a calculated one from the Alexandria database", "space_group": "C2/m", "cell": {"a": 8.359, "b": 5.764, "c": 7.983, "beta": 113.58}, "sites": [["Rb", "2a", 0, 0, 0], ["Cd", "2c", 0, 0, 0.5], ["Be", "4i", 0.4549, 0, 0.7124], ["F", "4i", 0.2803, 0, 0.5439], ["F", "4i", 0.3895, 0, 0.8805], ["F", "8j", 0.059, 0.2746, 0.7253]]}}, "notes_on_the_results": {"notes": ["DFT reaches this structure both by itself and after a learned potential has taken the relaxation's first steps. No distortion of lower symmetry was looked for, except any that an order of spins or orbitals brings, so the crystal may be unstable against one.", "The lowest orders that were compared lie within 1 meV per magnetic atom of each other, so in this method the crystal would order only below about 10 K, if at all, unless other pairs of spins couple more strongly.", "Through its 8 F, Cd shares edges with 2 Be, and corners with 4 Be. Through its 4 F, Be shares an edge with 1 Cd, and corners with 2 Cd. That count leaves out Rb.", "The magnetic order is undecided, since the lowest states are too close to rank with confidence.", "The band gap is indirect, from the zone-boundary point k = (0, 0, 0.5) to the zone-boundary point k = (1, 0, −1). Both edges of the gap belong to the minority spin. The least direct gap within one spin lies at a point near k = (0.5, 0, −0.67). Here k is in the reciprocal axes of the conventional cell."]}, "run_times": {"relaxation_and_ground_state": ["The learned potential PET-MAD, first guess at the structure, which DFT may not use (12 atoms): 16 s on 4 vCPUs (AMD EPYC).", "r²SCAN single point, 14 runs: from 7 s (12 atoms, 45 k-points, light settings) to 19 s (12 atoms, 120 k-points, spin-polarised, light settings) on 4 vCPUs (Intel Xeon), summing to 3.3 min.", "r²SCAN single point, 10 runs (spin-polarised): from 5 s (24 atoms, 24 k-points, light settings) to 15 s (12 atoms, 288 k-points) on 16 vCPUs, summing to 99 s.", "r²SCAN relaxation, 4 runs (12 atoms, spin-polarised): from 5 s (63 k-points, 2 steps) to 54 s (288 k-points, 13 steps) on 16 vCPUs (Intel Xeon), summing to 78 s.", "r²SCAN single point, 2 runs (12 atoms, spin-polarised, light settings): 23 s (45 k-points) and 2.2 min (120 k-points) on 4 vCPUs (Intel Xeon).", "r²SCAN single point with band energies, 2 runs (12 atoms, 288 k-points, spin-polarised): 17 s (bands at 41 k-points) and 18 s (bands at 114 k-points) on 16 vCPUs (Intel Xeon).", "Together these used 81 vCPU-minutes."]}}